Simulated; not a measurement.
{"formula": "Sr2IrGa", "space_group": "R3m", "property": "electric field gradients and quadrupole couplings", "method": {"name": "r²SCAN+rVV10", "program": "dft", "known_error": "These runs use's own PAW data, which differ from the ground state's."}, "notes": ["The gradients are for atoms at rest. Vzz is the tensor's principal value of largest size. A coupling is the size of eQVzz/h, for the isotope's tabulated quadrupole moment Q (Stone, IAEA, INDC(NDS)-0833, 2021). A site's number counts its element's sites in the structure's order.", "Spin–orbit coupling is left out, which can move the gradients at and beside Ir. In our tests it moved some heavy elements' by next to nothing, and Bi's in Bi₂Se₃ by over half."], "caution": "Some of these results are doubtful; see the notes after them.", "structure": {"cell": {"a": 4.289, "c": 24.413}, "sites": [["Sr", "3a", 0, 0, 0], ["Sr", "3a", 0, 0, 0.1702], ["Ir", "3a", 0, 0, 0.4182], ["Ga", "3a", 0, 0, 0.7518]], "relaxed_in": "r²SCAN+rVV10", "starting_structure": "a calculated one from the Open Quantum Materials Database"}, "values": {"sites": {"Sr1": {"Vzz_1e21_V_per_m2": -2.34, "asymmetry": 0.0, "isotope": "87Sr", "quadrupole_coupling_size_MHz": 17.2, "highest_NQR_line_MHz": 2.87}, "Sr2": {"Vzz_1e21_V_per_m2": -2.27, "asymmetry": 0.0, "isotope": "87Sr", "quadrupole_coupling_size_MHz": 16.8, "highest_NQR_line_MHz": 2.79}, "Ir": {"Vzz_1e21_V_per_m2": 15.0, "asymmetry": 0.0, "Vzz_axis": "along c", "isotope": "191Ir", "quadrupole_coupling_size_MHz": 297, "highest_NQR_line_MHz": 148}, "Ga": {"Vzz_1e21_V_per_m2": 11.7, "asymmetry": 0.0, "isotope": "69Ga", "quadrupole_coupling_size_MHz": 48.3, "highest_NQR_line_MHz": 24.2}}}, "ground_state": {"method": "r²SCAN+rVV10", "program": "dft", "energy_above_hull_meV_per_atom": 0, "magnetic_order": "none"}, "notes_on_the_results": {"notes": ["By Löwdin's projections in the DFT code, Ir's d orbitals hold 8.23 electrons, and dxy + dx²−y² − (dxz + dyz)/2 − dz² is −0.14, with z along the axis of Vzz. These counts move charge from anions to cations, so they compare only between sites with like neighbours, and to about 0.03 electron. A positive imbalance makes Vzz more positive, but uneven p orbitals, which aren't counted, often outweigh it.", "The gradient at Ir is less sure than the known error says.", "At Sr1, Sr2 and Ga, a coarser mesh of k-points may change the gradient by up to a quarter, or by 0.04 × 10²¹ V/m² where it is small."]}, "run_times": {"this_property": ["r²SCAN+rVV10 single point with electric field gradients (4 atoms, 8,788 k-points): 2.0 min on 4 vCPUs (Intel Xeon).", "r²SCAN+rVV10 single point with electric field gradients on a coarser k-mesh as a check (4 atoms, 3,200 k-points): 44 s on 4 vCPUs (Intel Xeon).", "r²SCAN+rVV10 single point (4 atoms, 2,048 k-points): 44 s on 4 vCPUs (AMD EPYC).", "Together these used 14 vCPU-minutes."]}}